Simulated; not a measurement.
{"subject": "A step of wet etching: the Si–N bond of SiF₃–NHSiH₃, attacked in water by two HF, with 3 further water molecules", "context": "The cluster is a free molecule that stands for one site of silicon nitride, with no lattice to hold it. The etchant is met in concentrated HF. Clusters and etchants are crossed systematically, so this needn't be a workable etch, and one step's rate isn't a film's etch rate.", "cluster_smiles": "F[Si:1](F)(F)[NH:2][SiH3]", "etchant_smiles": "[FH:3].F", "numbered_atoms": "1 is the centre, 2 leaves it, and 3 or an atom like it attacks. Protons on N, O, S and halogens are free to move, so the names are of the starting forms.", "total_charge": 0, "method": {"search": "A learned potential (OrbMol-v2), with a correction for the solvent that we fitted to DFT, searched at random for the complexes, intermediates and saddles, with protons passing directly or by way of the other molecules. It kept only paths on which the named etchant breaks the named bond, though a water may bind the centre too, and which leave the cluster's other bonds whole. So an attack by another of the molecules, on another bond or on a capping group may be faster. Most of that search ran on a quicker network that we taught to copy the potential, which then refined the lowest. All structures are closed shells, so no path by way of radicals, or of the solid's own electrons and holes, was searched.", "structures_and_vibrations": "B3LYP-D4 in PySCF, in a C-PCM continuum of water with SMD's radii (but at least 2 Å for metals), then converged the lowest candidates, followed each saddle downhill to both its ends by relaxations in short steps, and gave the vibrations, by differences of its forces. Its basis is def2-SVP on H to F, and def2-TZVP on heavier atoms without the main groups' f functions, with diffuse functions on N, chalcogens and halogens. Every structure, vibration and energy here is from DFT or beyond. ", "energies": "Final energies are single points by PySCF, in the def2-TZVPD basis with density fitting, in SMD's continuum of water at 25 °C, with SMD18's radii for Br and I and at least 2 Å for each metal. Elements past Kr have def2's scalar-relativistic core potentials, and there is no other relativity, no spin–orbit coupling and no counterpoise correction. The second continuum is C-PCM, with 1.2 times the van der Waals radii (1.32 Å for H, and at least 2.4 Å for metals) and no surface tensions. The values in a vacuum are on the same structures. There most ions with two or more negative charges don't bind their last electrons, which only the basis holds in. CCSD(T) is a composite estimate of its basis limit in a vacuum, with ωB97M-V's solvation energy added: Hartree–Fock in quadruple zeta, MP2's correlation extrapolated from triple and quadruple zeta (both by PySCF), and Psi4's DLPNO-CCSD(T) less its local MP2 in triple zeta, with its normal cut-offs, but for a tight one on pairs and looser ones on triples. The bases are jun-cc-pV(n+d)Z for H, B to F and Al to Cl, cc-pwCVnZ for the d block, and aug-cc-pwCVnZ less its highest diffuse shell for the heavier p block, with core potentials from Cu on. The d block's outer cores and the heavier p block's d shells are correlated, and other cores are frozen. On 14 small reactions of ours, the local approximation was 0.014 eV (0.6% of their mean size) from canonical CCSD(T) on average, and at most 0.04 eV (3%), and bound every complex a little too weakly.", "charges_and_bond_orders": "Charges, Wiberg's bond orders (both in intrinsic atomic orbitals) and frontier levels are ωB97M-V's in SMD. Atoms are numbered by their lines in that point's own structure, and angles are in degrees.", "free_energies": "A free energy adds to each method's energy the zero-point and thermal terms of a rigid rotor and harmonic oscillator, with Grimme's free-rotor entropy for soft modes, at 1 mol/L. Each state is the lowest arrangement that was found for it, with no symmetry number or entropy of conformers, so values are for one bond. Changes of conformer and of hydrogen bonds, the moves of protons away from an intermediate's centre or within the reactants' and products' complexes, and a metal's uptake of water are all taken to be fast.", "barriers_and_rates": "The barrier is the largest rise in free energy along the path, from the separate reactants, their complex, or any intermediate that is reached before that rise's top. B3LYP-D4, with estimated thermal terms, judges which minima off the path are so reached. But where such a minimum seemed deep enough to raise the barrier, and its way in lay within about 30 kJ/mol of that top, ωB97M-V at 25 °C settles it for all methods. Every method's barrier is along the path that is lowest by ωB97M-V, which needn't be its own lowest. Rates are Eyring's, with no tunnelling or recrossing. The continuum is that of pure water at 25 °C at every temperature, which is a rough stand-in for a hot or concentrated bath, and its own entropy is counted in the energy. Bringing molecules together costs a gas's entropy here, so a barrier from the separate reactants probably grows too fast with temperature, by roughly 15 kJ/mol in 100 K, and these rates give no reliable activation energy."}, "known_errors": "These calculations missed their check against measurements, in every method. On 31 measured rates of molecules in water, ωB97M-V's barriers are 13 kJ/mol (17%) off on average, which is over a hundredfold in rate. It orders 49 of 53 clearly different pairs of molecules' rates rightly, but its differences are about as far off as the measured ones are large. Against 19 etch rates of Si, Ge and their compounds, each taken as one site's barrier, it's 27 kJ/mol (30%) off, and orders only 16 of 21 clear pairs rightly, so it doesn't predict selectivities. Its 22 activation energies are 30 kJ/mol (51%) too low on average. No molecule tested an oxidation, fluoride's attack on Si, or any bond of Si or Ge but Si–O, and nothing tested HfO₂, ZrO₂, a low-k film or any III–V compound but AlN. For Si–N bonds, ωB97M-V's barriers are 38 kJ/mol (40%) too low on average against six etch rates of silicon nitride, and they wrongly make it faster than silica in dilute HF. In our own tests, three new searches in place of the one, with an earlier and less thorough way of following them up, moved 102 barriers by 4 kJ/mol (6%) on average, 13 of them by over 10, and by at most 26. Converging and vibrating the structures again in a triple-zeta basis on every atom moved 21 smaller cases' barriers by 1.2 kJ/mol (1.4%) on average, and by at most 4. The forces leave out the grid's response. Adding it, on a finer grid, moved 34 structures' free energies by 0.3 kJ/mol on average (0.4% of a typical barrier), and by at most 3.", "separate_reactants": {"about": "The zero of every level is the cluster alone at 1 mol/L, and the etchant together with its waters at 1 mol/L, each in the continuum. That leaves out the coming together of HF and HF from a dilute bath, whose free energy is +4 kJ/mol by ωB97M-V at 1 mol/L, from three waters round each.", "cluster": {"centre": "Si2", "centre's_charge": 2.09, "centre's_neighbours": [{"atoms": "Si2–N5", "group": "NH(Si), which leaves", "length_ang": 1.665, "bond_order": 0.86, "charge": -1.22, "hydrogen_bonds_accepted": 0}, {"atoms": "Si2–F1", "group": "F", "length_ang": 1.595, "bond_order": 0.65, "charge": -0.57, "hydrogen_bonds_accepted": 0, "angle_from_the_leaving_atom": 115}, {"atoms": "Si2–F3", "group": "F", "length_ang": 1.59, "bond_order": 0.65, "charge": -0.57, "hydrogen_bonds_accepted": 0, "angle_from_the_leaving_atom": 111}, {"atoms": "Si2–F4", "group": "F", "length_ang": 1.592, "bond_order": 0.65, "charge": -0.57, "hydrogen_bonds_accepted": 0, "angle_from_the_leaving_atom": 113}], "highest_filled_eV": -10.574, "lowest_empty_eV": 0.729, "imaginary_modes_counted_as_real_per_cm": ["52i"]}, "etchant_with_its_waters": {"molecules": "2 HF + 3 H₂O", "highest_filled_eV": -11.835}}, "mechanism": "associative: the centre takes a new group, and the bond breaks afterwards", "lowest_path_found": [{"point": "the reactants' complex", "molecules": "Si₂H₄NF₃ + 2 HF + 3 H₂O", "free_energy_at_25_C_kJ_per_mol": {"ωB97M-V": 28.2, "PBE0-D3(BJ)": 25.0, "r²SCAN-D4": 21.3, "LC-ωPBE-D3(BJ)": 27.2, "CCSD(T)": 33.7, "ωB97M-V in C-PCM": 37.2}, "energy_without_thermal_terms_by_ωB97M-V_kJ_per_mol": -21.6, "centre": "Si2", "centre's_charge": 2.07, "centre's_neighbours": [{"atoms": "Si2–N5", "group": "NH(Si), which leaves", "length_ang": 1.662, "bond_order": 0.87, "charge": -1.22, "hydrogen_bonds_accepted": 0}, {"atoms": "Si2–F1", "group": "F", "length_ang": 1.594, "bond_order": 0.65, "charge": -0.57, "hydrogen_bonds_accepted": 0, "angle_from_the_leaving_atom": 114}, {"atoms": "Si2–F3", "group": "F", "length_ang": 1.591, "bond_order": 0.65, "charge": -0.57, "hydrogen_bonds_accepted": 0, "angle_from_the_leaving_atom": 111}, {"atoms": "Si2–F4", "group": "F", "length_ang": 1.595, "bond_order": 0.65, "charge": -0.57, "hydrogen_bonds_accepted": 0, "angle_from_the_leaving_atom": 115}]}, {"point": "saddle 1", "what": "Between the two ends of its descents, Si2–F8 forms and H17 moves from F8 to O11.", "unstable_mode_per_cm": "68i", "that_mode_mostly_changes": ["Si2–F8", "F8–H17", "O11–H17"], "free_energy_at_25_C_kJ_per_mol": {"ωB97M-V": 30.3, "PBE0-D3(BJ)": 32.3, "r²SCAN-D4": 22.8, "LC-ωPBE-D3(BJ)": 32.2, "CCSD(T)": 38.9, "ωB97M-V in C-PCM": 43.5}, "energy_without_thermal_terms_by_ωB97M-V_kJ_per_mol": -23.3, "centre": "Si2", "centre's_charge": 2.05, "centre's_neighbours": [{"atoms": "Si2–N5", "group": "NH(Si), which leaves", "length_ang": 1.671, "bond_order": 0.85, "charge": -1.21, "hydrogen_bonds_accepted": 0}, {"atoms": "Si2–F1", "group": "F", "length_ang": 1.609, "bond_order": 0.62, "charge": -0.58, "hydrogen_bonds_accepted": 0, "angle_from_the_leaving_atom": 105}, {"atoms": "Si2–F3", "group": "F", "length_ang": 1.594, "bond_order": 0.65, "charge": -0.57, "hydrogen_bonds_accepted": 0, "angle_from_the_leaving_atom": 118}, {"atoms": "Si2–F4", "group": "F", "length_ang": 1.595, "bond_order": 0.65, "charge": -0.57, "hydrogen_bonds_accepted": 0, "angle_from_the_leaving_atom": 119}, {"atoms": "Si2–F8", "group": "F", "length_ang": 2.616, "bond_order": 0.09, "charge": -0.59, "hydrogen_bonds_accepted": 2, "angle_from_the_leaving_atom": 79}], "other_changing_bonds": [{"atoms": "F8–H17", "length_ang": 1.178, "bond_order": 0.37}, {"atoms": "O11–H17", "length_ang": 1.17, "bond_order": 0.45}]}, {"point": "intermediate 1", "what": "an adduct", "molecules": "Si₂H₄NF₄⁻ + HF + H₃O⁺ + 2 H₂O", "free_energy_at_25_C_kJ_per_mol": {"ωB97M-V": 7.8, "PBE0-D3(BJ)": 8.6, "r²SCAN-D4": 0.2, "LC-ωPBE-D3(BJ)": 8.7, "CCSD(T)": 16.2, "ωB97M-V in C-PCM": 22.6}, "energy_without_thermal_terms_by_ωB97M-V_kJ_per_mol": -62.1, "centre": "Si2", "centre's_charge": 2.01, "centre's_neighbours": [{"atoms": "Si2–N5", "group": "NH(Si), which leaves", "length_ang": 1.744, "bond_order": 0.72, "charge": -1.17, "hydrogen_bonds_accepted": 1}, {"atoms": "Si2–F1", "group": "F", "length_ang": 1.646, "bond_order": 0.58, "charge": -0.58, "hydrogen_bonds_accepted": 1, "angle_from_the_leaving_atom": 121}, {"atoms": "Si2–F3", "group": "F", "length_ang": 1.631, "bond_order": 0.61, "charge": -0.59, "hydrogen_bonds_accepted": 0, "angle_from_the_leaving_atom": 124}, {"atoms": "Si2–F4", "group": "F", "length_ang": 1.691, "bond_order": 0.51, "charge": -0.63, "hydrogen_bonds_accepted": 0, "angle_from_the_leaving_atom": 91}, {"atoms": "Si2–F7", "group": "F", "length_ang": 1.719, "bond_order": 0.48, "charge": -0.61, "hydrogen_bonds_accepted": 1, "angle_from_the_leaving_atom": 91}]}, {"point": "saddle 2", "what": "Between the two ends of its descents, H16 moves from F7 to N5.", "unstable_mode_per_cm": "301i", "that_mode_mostly_changes": ["N5–H16", "F7–H16"], "free_energy_at_25_C_kJ_per_mol": {"ωB97M-V": 5.8, "PBE0-D3(BJ)": 5.4, "r²SCAN-D4": -4.5, "LC-ωPBE-D3(BJ)": 6.1, "CCSD(T)": 13.8, "ωB97M-V in C-PCM": 17.5}, "energy_without_thermal_terms_by_ωB97M-V_kJ_per_mol": -59.8, "note": "By ωB97M-V, with the thermal terms, it lies under a neighbouring minimum, and so is no barrier from that side.", "centre": "Si2", "centre's_charge": 2.03, "centre's_neighbours": [{"atoms": "Si2–N5", "group": "NH(Si), which leaves", "length_ang": 1.778, "bond_order": 0.65, "charge": -1.1, "hydrogen_bonds_accepted": 1}, {"atoms": "Si2–F1", "group": "F", "length_ang": 1.684, "bond_order": 0.52, "charge": -0.63, "hydrogen_bonds_accepted": 0, "angle_from_the_leaving_atom": 90}, {"atoms": "Si2–F3", "group": "F", "length_ang": 1.626, "bond_order": 0.62, "charge": -0.59, "hydrogen_bonds_accepted": 0, "angle_from_the_leaving_atom": 121}, {"atoms": "Si2–F4", "group": "F", "length_ang": 1.64, "bond_order": 0.59, "charge": -0.57, "hydrogen_bonds_accepted": 1, "angle_from_the_leaving_atom": 121}, {"atoms": "Si2–F8", "group": "F", "length_ang": 1.701, "bond_order": 0.51, "charge": -0.61, "hydrogen_bonds_accepted": 1, "angle_from_the_leaving_atom": 91}], "other_changing_bonds": [{"atoms": "N5–H16", "length_ang": 1.343, "bond_order": 0.38}, {"atoms": "F7–H16", "length_ang": 1.112, "bond_order": 0.44}]}, {"point": "intermediate 2", "what": "an adduct", "molecules": "Si₂H₅NF₄ + HF + 3 H₂O", "free_energy_at_25_C_kJ_per_mol": {"ωB97M-V": -20.6, "PBE0-D3(BJ)": -15.2, "r²SCAN-D4": -20.4, "LC-ωPBE-D3(BJ)": -18.2, "CCSD(T)": -19.4, "ωB97M-V in C-PCM": -15.7}, "energy_without_thermal_terms_by_ωB97M-V_kJ_per_mol": -83.9, "centre": "Si2", "centre's_charge": 2.06, "centre's_neighbours": [{"atoms": "Si2–N5", "group": "NH₂(Si), which leaves", "length_ang": 1.908, "bond_order": 0.49, "charge": -0.97, "hydrogen_bonds_accepted": 0}, {"atoms": "Si2–F1", "group": "F", "length_ang": 1.628, "bond_order": 0.6, "charge": -0.59, "hydrogen_bonds_accepted": 0, "angle_from_the_leaving_atom": 88}, {"atoms": "Si2–F3", "group": "F", "length_ang": 1.624, "bond_order": 0.6, "charge": -0.59, "hydrogen_bonds_accepted": 0, "angle_from_the_leaving_atom": 89}, {"atoms": "Si2–F4", "group": "F", "length_ang": 1.632, "bond_order": 0.59, "charge": -0.58, "hydrogen_bonds_accepted": 1, "angle_from_the_leaving_atom": 89}, {"atoms": "Si2–F7", "group": "F", "length_ang": 1.657, "bond_order": 0.58, "charge": -0.62, "hydrogen_bonds_accepted": 0, "angle_from_the_leaving_atom": 180}]}, {"point": "saddle 3", "what": "Between the two ends of its descents, Si2–F8 forms and H17 moves from F8 to O9.", "unstable_mode_per_cm": "69i", "that_mode_mostly_changes": ["Si2–F8"], "free_energy_at_25_C_kJ_per_mol": {"ωB97M-V": -11.6, "PBE0-D3(BJ)": -0.6, "r²SCAN-D4": -14.0, "LC-ωPBE-D3(BJ)": -4.8, "CCSD(T)": -7.2, "ωB97M-V in C-PCM": -4.2}, "energy_without_thermal_terms_by_ωB97M-V_kJ_per_mol": -79.5, "centre": "Si2", "centre's_charge": 2.04, "centre's_neighbours": [{"atoms": "Si2–N5", "group": "NH₂(Si), which leaves", "length_ang": 1.916, "bond_order": 0.49, "charge": -0.95, "hydrogen_bonds_accepted": 0}, {"atoms": "Si2–F1", "group": "F", "length_ang": 1.632, "bond_order": 0.59, "charge": -0.6, "hydrogen_bonds_accepted": 0, "angle_from_the_leaving_atom": 87}, {"atoms": "Si2–F3", "group": "F", "length_ang": 1.666, "bond_order": 0.56, "charge": -0.59, "hydrogen_bonds_accepted": 1, "angle_from_the_leaving_atom": 170}, {"atoms": "Si2–F4", "group": "F", "length_ang": 1.619, "bond_order": 0.6, "charge": -0.6, "hydrogen_bonds_accepted": 0, "angle_from_the_leaving_atom": 93}, {"atoms": "Si2–F7", "group": "F", "length_ang": 1.639, "bond_order": 0.58, "charge": -0.59, "hydrogen_bonds_accepted": 0, "angle_from_the_leaving_atom": 87}, {"atoms": "Si2–F8", "group": "FH", "length_ang": 2.756, "bond_order": 0.07, "charge": -0.55, "hydrogen_bonds_accepted": 1, "angle_from_the_leaving_atom": 89}], "other_changing_bonds": [{"atoms": "F8–H17", "length_ang": 1.045, "bond_order": 0.51}, {"atoms": "O9–H17", "length_ang": 1.345, "bond_order": 0.31}]}, {"point": "intermediate 3", "what": "an adduct", "molecules": "Si₂H₅NF₅⁻ + H₃O⁺ + 2 H₂O", "free_energy_at_25_C_kJ_per_mol": {"ωB97M-V": -68.8, "PBE0-D3(BJ)": -54.8, "r²SCAN-D4": -71.7, "LC-ωPBE-D3(BJ)": -62.3, "CCSD(T)": -60.1, "ωB97M-V in C-PCM": -52.6}, "energy_without_thermal_terms_by_ωB97M-V_kJ_per_mol": -151.7, "centre": "Si2", "centre's_charge": 1.99, "centre's_neighbours": [{"atoms": "Si2–N5", "group": "NH₂(Si), which leaves", "length_ang": 1.956, "bond_order": 0.43, "charge": -0.94, "hydrogen_bonds_accepted": 0}, {"atoms": "Si2–F1", "group": "F", "length_ang": 1.729, "bond_order": 0.47, "charge": -0.6, "hydrogen_bonds_accepted": 1, "angle_from_the_leaving_atom": 87}, {"atoms": "Si2–F3", "group": "F", "length_ang": 1.681, "bond_order": 0.52, "charge": -0.64, "hydrogen_bonds_accepted": 0, "angle_from_the_leaving_atom": 89}, {"atoms": "Si2–F4", "group": "F", "length_ang": 1.68, "bond_order": 0.53, "charge": -0.64, "hydrogen_bonds_accepted": 0, "angle_from_the_leaving_atom": 88}, {"atoms": "Si2–F7", "group": "F", "length_ang": 1.694, "bond_order": 0.52, "charge": -0.6, "hydrogen_bonds_accepted": 1, "angle_from_the_leaving_atom": 178}, {"atoms": "Si2–F8", "group": "F", "length_ang": 1.716, "bond_order": 0.48, "charge": -0.6, "hydrogen_bonds_accepted": 1, "angle_from_the_leaving_atom": 89}]}, {"point": "held point 1", "what": "No clearly lower saddle was found for this part, in which Si2–N5 breaks. So B3LYP-D4 held that bond at a series of lengths, and relaxed each structure from its neighbour, starting from an arrangement that the learned potential had searched for. This is that scan's highest point.", "scan's_lengths_ang": [1.96, 2.02, 2.17, 2.32, 2.49, 2.65, 2.82, 2.98, 3.14, 3.3, 3.47], "scan's_B3LYP-D4_energies_above_a_minimum_with_the_bond_whole_kJ_per_mol": [3.7, 4.5, 12.4, 24.6, 36.1, 45.5, 52.8, 58.6, 63.5, 67.2, 68.6], "free_energy_at_25_C_kJ_per_mol": {"ωB97M-V": -27.2, "PBE0-D3(BJ)": -15.3, "r²SCAN-D4": -29.4, "LC-ωPBE-D3(BJ)": -19.0, "CCSD(T)": -22.5, "ωB97M-V in C-PCM": -6.0}, "energy_without_thermal_terms_by_ωB97M-V_kJ_per_mol": -88.8, "centre": "Si2", "centre's_charge": 2.1, "centre's_neighbours": [{"atoms": "Si2–N5", "group": "NH₂(Si), which leaves", "length_ang": 3.468, "bond_order": 0, "charge": -1.03, "hydrogen_bonds_accepted": 0}, {"atoms": "Si2–F1", "group": "F", "length_ang": 1.641, "bond_order": 0.58, "charge": -0.59, "hydrogen_bonds_accepted": 1, "angle_from_the_leaving_atom": 67}, {"atoms": "Si2–F3", "group": "F", "length_ang": 1.628, "bond_order": 0.6, "charge": -0.59, "hydrogen_bonds_accepted": 0, "angle_from_the_leaving_atom": 68}, {"atoms": "Si2–F4", "group": "F", "length_ang": 1.665, "bond_order": 0.56, "charge": -0.63, "hydrogen_bonds_accepted": 0, "angle_from_the_leaving_atom": 90}, {"atoms": "Si2–F7", "group": "F", "length_ang": 1.621, "bond_order": 0.61, "charge": -0.6, "hydrogen_bonds_accepted": 0, "angle_from_the_leaving_atom": 176}, {"atoms": "Si2–F8", "group": "F", "length_ang": 1.709, "bond_order": 0.5, "charge": -0.6, "hydrogen_bonds_accepted": 1, "angle_from_the_leaving_atom": 85}]}, {"point": "the products' complex", "molecules": "SiF₅⁻ + SiH₆N⁺ + 3 H₂O", "free_energy_at_25_C_kJ_per_mol": {"ωB97M-V": -74.3, "PBE0-D3(BJ)": -63.5, "r²SCAN-D4": -74.1, "LC-ωPBE-D3(BJ)": -67.4, "CCSD(T)": -74.7, "ωB97M-V in C-PCM": -67.1}, "energy_without_thermal_terms_by_ωB97M-V_kJ_per_mol": -144.4, "centre": "Si2", "centre's_charge": 2.1, "centre's_neighbours": [{"atoms": "Si2–N5", "group": "NH₃(Si), which leaves", "length_ang": 3.761, "bond_order": 0, "charge": -0.79, "hydrogen_bonds_accepted": 0}, {"atoms": "Si2–F1", "group": "F", "length_ang": 1.687, "bond_order": 0.53, "charge": -0.61, "hydrogen_bonds_accepted": 1}, {"atoms": "Si2–F3", "group": "F", "length_ang": 1.623, "bond_order": 0.61, "charge": -0.59, "hydrogen_bonds_accepted": 0}, {"atoms": "Si2–F4", "group": "F", "length_ang": 1.623, "bond_order": 0.61, "charge": -0.59, "hydrogen_bonds_accepted": 0}, {"atoms": "Si2–F7", "group": "F", "length_ang": 1.691, "bond_order": 0.52, "charge": -0.61, "hydrogen_bonds_accepted": 1}, {"atoms": "Si2–F8", "group": "F", "length_ang": 1.63, "bond_order": 0.6, "charge": -0.59, "hydrogen_bonds_accepted": 0}]}], "barrier": {"at_25_C_kJ_per_mol": {"ωB97M-V": 41.6, "PBE0-D3(BJ)": 39.5, "r²SCAN-D4": 42.3, "LC-ωPBE-D3(BJ)": 43.2, "CCSD(T)": 38.9, "ωB97M-V in C-PCM": 46.6}, "range_over_the_methods_kJ_per_mol": 7.7, "that_range_as_percent_of_ωB97M-V's_barrier": 19, "by_ωB97M-V_it_runs": "from intermediate 3 to held point 1", "its_parts_by_ωB97M-V_kJ_per_mol": {"energy_in_a_vacuum": 104.8, "the_continuum": -41.9, "zero_point_energy": -14.2, "thermal_enthalpy": 5.2, "minus_T_times_entropy": -12.3}, "the_same_rise_by_the_structures'_B3LYP-D4_kJ_per_mol": 47.2}, "rates": [{"celsius": 25, "barrier_by_ωB97M-V_kJ_per_mol": 41.6, "log10_of_the_rate_per_second_with_1_mol_per_L_of_etchant_with_its_parts_together": {"ωB97M-V": 5.5, "PBE0-D3(BJ)": 5.9, "r²SCAN-D4": 5.4, "LC-ωPBE-D3(BJ)": 5.2, "CCSD(T)": 6.0, "ωB97M-V in C-PCM": 4.6}}, {"celsius": 80, "barrier_by_ωB97M-V_kJ_per_mol": 40.4, "log10_of_the_rate_per_second_with_1_mol_per_L_of_etchant_with_its_parts_together": {"ωB97M-V": 6.9, "PBE0-D3(BJ)": 6.6, "r²SCAN-D4": 6.8, "LC-ωPBE-D3(BJ)": 6.6, "CCSD(T)": 5.6, "ωB97M-V in C-PCM": 4.9}}], "other_minima": [{"point": "intermediate 4", "what": "an adduct", "molecules": "Si₂H₇NOF₄ + HF + 2 H₂O", "free_energy_at_25_C_kJ_per_mol": {"ωB97M-V": -49.4, "PBE0-D3(BJ)": -37.6, "r²SCAN-D4": -50.2, "LC-ωPBE-D3(BJ)": -47.7, "CCSD(T)": -41.2, "ωB97M-V in C-PCM": -41.8}, "energy_without_thermal_terms_by_ωB97M-V_kJ_per_mol": -127.3, "centre": "Si2", "centre's_charge": 1.98, "centre's_neighbours": [{"atoms": "Si2–N5", "group": "NH₂(Si), which leaves", "length_ang": 1.95, "bond_order": 0.44, "charge": -0.94, "hydrogen_bonds_accepted": 0}, {"atoms": "Si2–F1", "group": "F", "length_ang": 1.68, "bond_order": 0.51, "charge": -0.62, "hydrogen_bonds_accepted": 0, "angle_from_the_leaving_atom": 89}, {"atoms": "Si2–F3", "group": "F", "length_ang": 1.695, "bond_order": 0.52, "charge": -0.59, "hydrogen_bonds_accepted": 1, "angle_from_the_leaving_atom": 177}, {"atoms": "Si2–F4", "group": "F", "length_ang": 1.674, "bond_order": 0.53, "charge": -0.64, "hydrogen_bonds_accepted": 0, "angle_from_the_leaving_atom": 88}, {"atoms": "Si2–F7", "group": "F", "length_ang": 1.67, "bond_order": 0.54, "charge": -0.63, "hydrogen_bonds_accepted": 0, "angle_from_the_leaving_atom": 89}, {"atoms": "Si2–O9", "group": "OH₂", "length_ang": 1.863, "bond_order": 0.41, "charge": -0.71, "hydrogen_bonds_accepted": 0, "angle_from_the_leaving_atom": 87}]}, {"point": "intermediate 5", "what": "an adduct", "molecules": "Si₂H₆NOF₄⁻ + HF + H₃O⁺ + H₂O", "free_energy_at_25_C_kJ_per_mol": {"ωB97M-V": -22.8, "PBE0-D3(BJ)": -12.4, "r²SCAN-D4": -26.9, "LC-ωPBE-D3(BJ)": -22.5, "CCSD(T)": -11.0, "ωB97M-V in C-PCM": -8.1}, "energy_without_thermal_terms_by_ωB97M-V_kJ_per_mol": -94.3, "centre": "Si2", "centre's_charge": 1.96, "centre's_neighbours": [{"atoms": "Si2–N5", "group": "NH₂(Si), which leaves", "length_ang": 1.971, "bond_order": 0.42, "charge": -0.94, "hydrogen_bonds_accepted": 0}, {"atoms": "Si2–F1", "group": "F", "length_ang": 1.746, "bond_order": 0.44, "charge": -0.58, "hydrogen_bonds_accepted": 1, "angle_from_the_leaving_atom": 88}, {"atoms": "Si2–F3", "group": "F", "length_ang": 1.675, "bond_order": 0.53, "charge": -0.64, "hydrogen_bonds_accepted": 0, "angle_from_the_leaving_atom": 88}, {"atoms": "Si2–F4", "group": "F", "length_ang": 1.721, "bond_order": 0.48, "charge": -0.6, "hydrogen_bonds_accepted": 1, "angle_from_the_leaving_atom": 85}, {"atoms": "Si2–F8", "group": "F", "length_ang": 1.678, "bond_order": 0.54, "charge": -0.63, "hydrogen_bonds_accepted": 0, "angle_from_the_leaving_atom": 175}, {"atoms": "Si2–O10", "group": "OH", "length_ang": 1.749, "bond_order": 0.55, "charge": -0.85, "hydrogen_bonds_accepted": 1, "angle_from_the_leaving_atom": 89}]}], "ways_into_side_wells": [{"from": "the reactants' complex", "to": "an adduct", "point": "saddle 4", "what": "Between the two ends of its descents, Si2–O9 forms.", "unstable_mode_per_cm": "25i", "that_mode_mostly_changes": ["Si2–O9"], "free_energy_at_25_C_kJ_per_mol": {"ωB97M-V": 49.9, "PBE0-D3(BJ)": 49.9, "r²SCAN-D4": 47.7, "LC-ωPBE-D3(BJ)": 50.7, "CCSD(T)": 53.2, "ωB97M-V in C-PCM": 57.0}, "energy_without_thermal_terms_by_ωB97M-V_kJ_per_mol": -1.3, "centre": "Si2", "centre's_charge": 2.07, "centre's_neighbours": [{"atoms": "Si2–N5", "group": "NH(Si), which leaves", "length_ang": 1.677, "bond_order": 0.83, "charge": -1.21, "hydrogen_bonds_accepted": 1}, {"atoms": "Si2–F1", "group": "F", "length_ang": 1.595, "bond_order": 0.65, "charge": -0.57, "hydrogen_bonds_accepted": 0, "angle_from_the_leaving_atom": 109}, {"atoms": "Si2–F3", "group": "F", "length_ang": 1.592, "bond_order": 0.65, "charge": -0.57, "hydrogen_bonds_accepted": 0, "angle_from_the_leaving_atom": 116}, {"atoms": "Si2–F4", "group": "F", "length_ang": 1.59, "bond_order": 0.66, "charge": -0.57, "hydrogen_bonds_accepted": 0, "angle_from_the_leaving_atom": 114}, {"atoms": "Si2–O9", "group": "OH₂", "length_ang": 3.016, "bond_order": 0.04, "charge": -0.81, "hydrogen_bonds_accepted": 1, "angle_from_the_leaving_atom": 68}]}, {"from": "an adduct", "to": "an adduct", "point": "saddle 5", "what": "Between the two ends of its descents, H16 moves from F7 to F8, H17 moves from O10 to N5 and H18 moves from O9 to F7.", "unstable_mode_per_cm": "858i", "that_mode_mostly_changes": ["N5–H17", "O10–H17"], "free_energy_at_25_C_kJ_per_mol": {"ωB97M-V": 41.4, "PBE0-D3(BJ)": 36.8, "r²SCAN-D4": 26.1, "LC-ωPBE-D3(BJ)": 36.4, "CCSD(T)": 54.7, "ωB97M-V in C-PCM": 50.2}, "energy_without_thermal_terms_by_ωB97M-V_kJ_per_mol": -19.2, "centre": "Si2", "centre's_charge": 2.01, "centre's_neighbours": [{"atoms": "Si2–N5", "group": "NH(Si), which leaves", "length_ang": 1.781, "bond_order": 0.64, "charge": -1.1, "hydrogen_bonds_accepted": 1}, {"atoms": "Si2–F1", "group": "F", "length_ang": 1.688, "bond_order": 0.51, "charge": -0.63, "hydrogen_bonds_accepted": 0, "angle_from_the_leaving_atom": 90}, {"atoms": "Si2–F3", "group": "F", "length_ang": 1.672, "bond_order": 0.54, "charge": -0.63, "hydrogen_bonds_accepted": 0, "angle_from_the_leaving_atom": 93}, {"atoms": "Si2–F4", "group": "F", "length_ang": 1.628, "bond_order": 0.63, "charge": -0.58, "hydrogen_bonds_accepted": 0, "angle_from_the_leaving_atom": 123}, {"atoms": "Si2–O9", "group": "OH₂", "length_ang": 1.723, "bond_order": 0.58, "charge": -0.74, "hydrogen_bonds_accepted": 0, "angle_from_the_leaving_atom": 116}], "other_changing_bonds": [{"atoms": "N5–H17", "length_ang": 1.355, "bond_order": 0.37}, {"atoms": "F7–H16", "length_ang": 1.314, "bond_order": 0.27}, {"atoms": "F7–H18", "length_ang": 1.255, "bond_order": 0.31}, {"atoms": "F8–H16", "length_ang": 1.027, "bond_order": 0.54}, {"atoms": "O9–H18", "length_ang": 1.113, "bond_order": 0.51}, {"atoms": "O10–H17", "length_ang": 1.182, "bond_order": 0.46}]}, {"from": "an adduct", "to": "an adduct", "point": "saddle 6", "what": "Between the two ends of its descents, Si2–O11 forms.", "unstable_mode_per_cm": "59i", "that_mode_mostly_changes": ["Si2–O11"], "free_energy_at_25_C_kJ_per_mol": {"ωB97M-V": 24.1, "PBE0-D3(BJ)": 30.0, "r²SCAN-D4": 21.6, "LC-ωPBE-D3(BJ)": 24.4, "CCSD(T)": 31.3, "ωB97M-V in C-PCM": 26.7}, "energy_without_thermal_terms_by_ωB97M-V_kJ_per_mol": -46.5, "centre": "Si2", "centre's_charge": 1.99, "centre's_neighbours": [{"atoms": "Si2–N5", "group": "NH₂(Si), which leaves", "length_ang": 1.901, "bond_order": 0.51, "charge": -0.93, "hydrogen_bonds_accepted": 0}, {"atoms": "Si2–F1", "group": "F", "length_ang": 1.674, "bond_order": 0.54, "charge": -0.63, "hydrogen_bonds_accepted": 0, "angle_from_the_leaving_atom": 85}, {"atoms": "Si2–F3", "group": "F", "length_ang": 1.662, "bond_order": 0.54, "charge": -0.63, "hydrogen_bonds_accepted": 0, "angle_from_the_leaving_atom": 86}, {"atoms": "Si2–F4", "group": "F", "length_ang": 1.628, "bond_order": 0.59, "charge": -0.59, "hydrogen_bonds_accepted": 0, "angle_from_the_leaving_atom": 102}, {"atoms": "Si2–O10", "group": "OH", "length_ang": 1.671, "bond_order": 0.71, "charge": -0.85, "hydrogen_bonds_accepted": 1, "angle_from_the_leaving_atom": 148}, {"atoms": "Si2–O11", "group": "OH₂", "length_ang": 3.06, "bond_order": 0.04, "charge": -0.7, "hydrogen_bonds_accepted": 1, "angle_from_the_leaving_atom": 71}]}, {"from": "intermediate 2", "to": "intermediate 4", "point": "saddle 7", "what": "Between the two ends of its descents, Si2–O9 forms.", "unstable_mode_per_cm": "68i", "that_mode_mostly_changes": ["Si2–O9"], "free_energy_at_25_C_kJ_per_mol": {"ωB97M-V": -12.2, "PBE0-D3(BJ)": -2.0, "r²SCAN-D4": -10.0, "LC-ωPBE-D3(BJ)": -8.6, "CCSD(T)": -10.3, "ωB97M-V in C-PCM": -8.8}, "energy_without_thermal_terms_by_ωB97M-V_kJ_per_mol": -70.0, "centre": "Si2", "centre's_charge": 2.05, "centre's_neighbours": [{"atoms": "Si2–N5", "group": "NH₂(Si), which leaves", "length_ang": 1.918, "bond_order": 0.48, "charge": -0.96, "hydrogen_bonds_accepted": 0}, {"atoms": "Si2–F1", "group": "F", "length_ang": 1.63, "bond_order": 0.6, "charge": -0.6, "hydrogen_bonds_accepted": 0, "angle_from_the_leaving_atom": 87}, {"atoms": "Si2–F3", "group": "F", "length_ang": 1.657, "bond_order": 0.58, "charge": -0.62, "hydrogen_bonds_accepted": 0, "angle_from_the_leaving_atom": 175}, {"atoms": "Si2–F4", "group": "F", "length_ang": 1.634, "bond_order": 0.58, "charge": -0.59, "hydrogen_bonds_accepted": 0, "angle_from_the_leaving_atom": 87}, {"atoms": "Si2–F7", "group": "F", "length_ang": 1.623, "bond_order": 0.6, "charge": -0.6, "hydrogen_bonds_accepted": 0, "angle_from_the_leaving_atom": 91}, {"atoms": "Si2–O9", "group": "OH₂", "length_ang": 3.125, "bond_order": 0.04, "charge": -0.73, "hydrogen_bonds_accepted": 1, "angle_from_the_leaving_atom": 96}], "other_imaginary_modes_counted_as_real_per_cm": ["39i"]}, {"from": "intermediate 4", "to": "intermediate 5", "point": "saddle 8", "what": "Between the two ends of its descents, H19 moves from O10 to O9.", "unstable_mode_per_cm": "505i", "that_mode_mostly_changes": ["O9–H19", "O10–H19"], "free_energy_at_25_C_kJ_per_mol": {"ωB97M-V": -22.4, "PBE0-D3(BJ)": -12.2, "r²SCAN-D4": -26.8, "LC-ωPBE-D3(BJ)": -21.7, "CCSD(T)": -10.4, "ωB97M-V in C-PCM": -0.5}, "energy_without_thermal_terms_by_ωB97M-V_kJ_per_mol": -99.7, "centre": "Si2", "centre's_charge": 1.98, "centre's_neighbours": [{"atoms": "Si2–N5", "group": "NH₂(Si), which leaves", "length_ang": 1.959, "bond_order": 0.44, "charge": -0.93, "hydrogen_bonds_accepted": 0}, {"atoms": "Si2–F1", "group": "F", "length_ang": 1.673, "bond_order": 0.54, "charge": -0.63, "hydrogen_bonds_accepted": 0, "angle_from_the_leaving_atom": 89}, {"atoms": "Si2–F3", "group": "F", "length_ang": 1.673, "bond_order": 0.55, "charge": -0.63, "hydrogen_bonds_accepted": 0, "angle_from_the_leaving_atom": 176}, {"atoms": "Si2–F4", "group": "F", "length_ang": 1.683, "bond_order": 0.52, "charge": -0.64, "hydrogen_bonds_accepted": 0, "angle_from_the_leaving_atom": 87}, {"atoms": "Si2–F8", "group": "F", "length_ang": 1.688, "bond_order": 0.51, "charge": -0.63, "hydrogen_bonds_accepted": 0, "angle_from_the_leaving_atom": 88}, {"atoms": "Si2–O10", "group": "OH₂", "length_ang": 1.887, "bond_order": 0.41, "charge": -0.72, "hydrogen_bonds_accepted": 1, "angle_from_the_leaving_atom": 87}], "other_changing_bonds": [{"atoms": "O9–H19", "length_ang": 1.223, "bond_order": 0.4}, {"atoms": "O10–H19", "length_ang": 1.198, "bond_order": 0.43}]}], "net_reaction": {"about": "That bond's reaction with the neutral reagent, between separate molecules in the continuum with no explicit water, each at 1 mol/L but for water, which is pure. Against eight measured equilibria, ωB97M-V's net reactions are 28 kJ/mol (109%) too favourable for the four in which HF replaces a borate's OH, and 6 (47%) off on average for the rest. Against the NBS tables (Wagman et al., J. Phys. Chem. Ref. Data 11, Suppl. 2, 1982), ωB97M-V in SMD hydrates a lone HF 14 kJ/mol (43%) too weakly, and a water 4 kJ/mol (16%) too strongly, which by itself makes the side with HF too high.", "smiles": "F + F[Si](F)(F)N[SiH3] >> F[Si](F)(F)F + N[SiH3]", "free_energy_at_25_C_kJ_per_mol": {"ωB97M-V": -42.2, "PBE0-D3(BJ)": -39.2, "r²SCAN-D4": -49.1, "LC-ωPBE-D3(BJ)": -36.0, "CCSD(T)": -45.0, "ωB97M-V in C-PCM": -45.2}, "energy_without_thermal_terms_by_ωB97M-V_kJ_per_mol": -36.1}, "other_saddles_or_held_points": {"about": "These are the structures' own B3LYP-D4 energies, with no thermal terms, above the reactants' complex. None is on the paths above.", "list": [{"between": ["intermediate 4", "an adduct"], "is_a_saddle": true, "energy_kJ_per_mol": -20.3, "changing_bonds_ang": ["Si–F 2.82", "F–H 1.02", "F–H 1.04", "O–H 1.34", "O–H 1.39"]}, {"between": ["the products' complex", "intermediate 4"], "is_a_saddle": true, "energy_kJ_per_mol": -19.3, "changing_bonds_ang": ["Si–N 3.37", "F–H 1.04", "O–H 1.36"]}, {"between": ["the products' complex", "intermediate 5"], "is_a_saddle": true, "energy_kJ_per_mol": -11.9, "changing_bonds_ang": ["Si–N 3.25"]}, {"between": ["an adduct", "an adduct"], "is_a_saddle": true, "energy_kJ_per_mol": -9.4, "changing_bonds_ang": ["Si–O 3.02", "F–H 1.01", "F–H 1.34", "F–H 1.25", "O–H 1.11"]}]}, "starts_in_the_search": 8857, "doubts": ["Some of these results are doubtful; see the notes after them."], "series": ["Si–NHSiH₃, with NH₂ or F on the centre, in which what changes is the number of F groups on the centre", "Si–NHSiH₃, with OH or F on the centre, in which what changes is the number of F groups on the centre", "SiF–NHSiH₃, with F or NHSiH₃ on the centre, in which what changes is the number of NHSiH₃ groups on the centre", "SiF₃ bound to N, in which what changes is the group that leaves", "SiF₃ bound to SiH₃ through a bridge, in which what changes is the bridge", "SiF₃–NHSiH₃ with each etchant"], "structures_ang": {"the separate cluster": ["F -2.493 -0.786 0.443", "Si -0.960 -1.150 0.191", "F -0.866 -1.523 -1.352", "F -0.737 -2.488 1.025", "N 0.131 0.044 0.590", "Si 0.981 1.204 -0.412", "H 0.312 0.137 1.595", "H 0.671 2.580 0.040", "H 0.517 0.998 -1.800", "H 2.444 0.985 -0.320"], "the reactants' complex": ["F -1.247 -1.688 1.216", "Si -1.246 -1.370 -0.346", "F -2.312 -2.347 -1.011", "F 0.178 -1.890 -0.841", "N -1.578 0.218 -0.705", "Si -2.704 0.945 -1.827", "F 3.286 -0.673 -0.368", "F 0.316 1.944 0.673", "O 1.889 1.068 -1.288", "O 2.102 -1.413 1.985", "O 0.611 0.642 2.609", "H -0.979 0.899 -0.211", "H -3.429 -0.148 -2.510", "H -1.971 1.769 -2.818", "H -3.660 1.816 -1.102", "H 2.688 0.053 -0.769", "H 0.450 1.329 1.597", "H 1.309 1.425 -0.570", "H 1.282 0.709 -1.955", "H 1.574 -2.212 1.827", "H 2.534 -1.216 1.125", "H 1.161 -0.176 2.375", "H -0.252 0.316 2.912"], "saddle 1": ["F -3.375 -0.444 -1.400", "Si -2.230 0.418 -0.669", "F -2.089 1.692 -1.616", "F -2.956 0.897 0.668", "N -0.933 -0.627 -0.543", "Si -0.821 -2.299 -1.049", "F 2.665 -0.082 -0.825", "F -0.472 1.958 0.507", "O 1.454 1.951 -1.274", "O 1.864 -0.936 1.638", "O 0.268 0.917 2.478", "H -0.084 -0.252 -0.121", "H -1.785 -3.147 -0.307", "H 0.562 -2.735 -0.758", "H -1.104 -2.434 -2.498", "H 2.142 0.777 -1.038", "H -0.117 1.451 1.510", "H 0.709 2.011 -0.620", "H 1.035 1.923 -2.149", "H 2.205 -0.663 0.757", "H 2.649 -1.041 2.198", "H 0.899 0.170 2.186", "H -0.486 0.494 2.923"], "intermediate 1": ["F -1.602 1.127 0.500", "Si -1.457 -0.470 0.871", "F -2.804 -1.177 1.460", "F -0.972 -0.053 2.436", "N 0.043 -1.318 0.606", "Si 1.005 -2.009 1.909", "F -1.990 -0.841 -0.720", "F 1.052 0.634 -2.961", "O -1.310 0.361 -3.002", "O 0.770 2.714 0.531", "O 1.702 0.585 -0.482", "H 0.031 -1.904 -0.233", "H 1.788 -0.954 2.590", "H 0.181 -2.733 2.906", "H 1.938 -2.968 1.268", "H -1.596 -0.063 -2.157", "H 1.491 0.612 -1.466", "H -0.002 0.527 -2.985", "H -1.759 1.222 -3.035", "H 1.144 2.926 1.402", "H -0.149 2.434 0.705", "H 1.106 -0.136 -0.077", "H 1.389 1.486 -0.067"], "saddle 2": ["F 0.855 1.229 -2.472", "Si -0.398 0.437 -1.673", "F -1.168 0.185 -3.083", "F -0.746 1.822 -0.867", "N 0.765 -0.743 -1.028", "Si 2.199 -1.220 -1.986", "F 1.680 0.154 1.066", "F -1.669 -0.333 -0.846", "O -0.334 0.310 2.630", "O -1.888 -1.454 1.644", "O -1.509 2.422 1.794", "H 0.281 -1.570 -0.663", "H 2.642 -2.515 -1.420", "H 3.254 -0.202 -1.815", "H 1.848 -1.387 -3.413", "H 1.264 -0.236 0.111", "H -1.320 2.381 0.837", "H 0.504 0.252 2.073", "H -1.868 -1.179 0.703", "H -1.528 -2.355 1.660", "H -0.951 -0.447 2.291", "H -1.118 3.257 2.099", "H -0.794 1.191 2.358"], "intermediate 2": ["F 0.911 0.477 -2.861", "Si 1.592 -0.063 -1.485", "F 1.892 -1.644 -1.265", "F 1.861 0.973 -0.252", "N -0.166 -0.352 -0.800", "Si -1.374 -1.219 -1.832", "F 3.114 0.194 -2.087", "F -0.975 2.193 2.524", "O -1.488 2.106 -0.191", "O 0.940 0.730 2.468", "O 0.040 -1.738 1.781", "H -0.587 0.576 -0.555", "H -0.661 -2.255 -2.604", "H -2.367 -1.822 -0.919", "H -1.997 -0.213 -2.712", "H -0.083 -0.852 0.107", "H -0.161 1.566 2.516", "H -1.073 2.872 -0.616", "H -1.349 2.243 0.769", "H 0.620 -0.196 2.309", "H 1.429 0.954 1.656", "H 0.667 -2.474 1.868", "H -0.785 -2.055 2.181"], "saddle 3": ["F 0.164 1.926 -1.555", "Si -0.847 0.860 -0.844", "F -1.290 2.013 0.274", "F -2.227 0.881 -1.690", "N -0.051 -0.481 -1.957", "Si -0.713 -2.173 -1.899", "F -1.008 -0.307 0.295", "F 1.463 0.883 0.658", "O 0.841 0.417 2.918", "O 2.710 -0.685 -1.185", "O -1.524 1.643 3.023", "H 0.972 -0.544 -1.738", "H -0.107 -2.832 -0.729", "H -0.293 -2.825 -3.157", "H -2.182 -2.091 -1.807", "H -0.073 -0.128 -2.923", "H 1.213 0.677 1.652", "H -2.268 1.065 3.255", "H 1.452 0.834 3.548", "H -0.047 0.857 3.058", "H 2.932 -1.582 -0.890", "H 2.491 -0.196 -0.366", "H -1.607 1.790 2.060"], "intermediate 3": ["F -0.075 -1.416 -0.026", "Si -1.416 -0.375 0.301", "F -2.666 0.660 0.737", "F -2.419 -1.718 0.414", "N -0.993 -0.607 2.196", "Si 0.249 0.471 2.950", "F -1.731 -0.193 -1.353", "F -0.335 0.958 0.269", "O -0.128 -0.458 -3.537", "O 2.121 1.458 -0.791", "O 1.708 -0.833 -1.820", "H -1.877 -0.523 2.714", "H 0.384 0.028 4.357", "H -0.252 1.855 2.900", "H 1.522 0.278 2.234", "H -0.716 -1.588 2.327", "H 1.054 -0.672 -2.609", "H -0.058 0.367 -4.043", "H -0.820 -0.296 -2.859", "H 1.238 1.475 -0.363", "H 2.122 2.198 -1.420", "H 1.109 -1.174 -1.096", "H 1.980 0.106 -1.483"], "held point 1": ["F -0.537 -2.150 1.093", "Si -1.134 -1.050 2.155", "F -1.680 0.479 2.036", "F -2.669 -1.626 1.861", "N -0.970 0.125 -1.103", "Si -1.785 1.638 -1.103", "F -1.099 -1.592 3.683", "F 0.447 -0.417 2.290", "O 1.469 -2.252 -0.896", "O 2.147 1.958 -0.887", "O 2.278 -0.232 0.425", "H 0.046 0.097 -1.156", "H -1.883 2.314 -2.432", "H -1.047 2.560 -0.204", "H -3.174 1.442 -0.621", "H -1.374 -0.679 -1.579", "H 2.003 -1.021 -0.185", "H 0.644 -2.400 -0.395", "H 1.185 -2.053 -1.803", "H 1.774 1.831 -1.775", "H 1.560 2.603 -0.458", "H 1.607 -0.223 1.159", "H 2.193 0.648 -0.105"], "the products' complex": ["F 2.508 -0.720 -1.512", "Si 2.184 -0.731 0.144", "F 3.768 -0.574 0.459", "F 1.526 -2.209 0.017", "N -0.764 0.344 2.217", "Si -0.878 2.108 1.731", "F 1.849 -0.714 1.801", "F 1.237 0.584 -0.038", "O -1.868 -1.311 0.318", "O 0.478 -0.905 -3.392", "O -1.661 0.094 -1.999", "H -1.244 -0.299 1.518", "H -2.010 2.650 2.506", "H -1.139 2.132 0.283", "H 0.405 2.731 2.103", "H -1.185 0.159 3.137", "H 0.214 0.007 2.264", "H -1.282 -2.079 0.238", "H -1.781 -0.828 -0.545", "H 1.254 -0.823 -2.802", "H 0.708 -0.392 -4.182", "H -0.883 -0.225 -2.521", "H -1.437 1.002 -1.743"], "intermediate 4": ["F 0.639 0.497 0.409", "Si 0.639 -1.183 0.374", "F 1.456 -1.189 -1.111", "F 0.426 -2.842 0.311", "N -0.380 -1.180 2.037", "Si -0.814 0.418 2.774", "F 2.052 -1.287 1.258", "F 0.233 2.194 -3.057", "O -0.997 -1.043 -0.505", "O 2.230 0.952 -2.521", "O -1.800 1.094 -1.628", "H 0.154 -1.734 2.718", "H 0.435 1.121 3.113", "H -1.664 1.147 1.816", "H -1.579 0.108 4.004", "H -2.065 1.734 -0.948", "H -1.238 -1.725 1.885", "H -1.264 -1.796 -1.057", "H -1.286 -0.166 -0.965", "H 1.087 1.682 -2.822", "H 1.981 0.178 -1.963", "H -1.085 1.537 -2.138", "H 2.841 1.481 -1.983"], "intermediate 5": ["F 0.846 0.024 -0.484", "Si -0.787 -0.585 -0.367", "F -2.319 -1.224 -0.145", "F -1.248 0.886 0.399", "N -0.335 -1.200 1.450", "Si 1.253 -0.721 2.167", "F -1.593 -3.866 -1.966", "F -1.152 0.068 -1.869", "O 1.456 2.401 -1.263", "O -0.228 -2.114 -1.006", "O -0.670 3.317 -0.488", "H -1.094 -0.890 2.068", "H 1.254 -1.223 3.560", "H 1.343 0.750 2.162", "H 2.323 -1.375 1.394", "H 0.640 -2.081 -1.432", "H 2.203 2.758 -0.749", "H 0.520 2.903 -0.944", "H 1.328 1.446 -0.987", "H -1.036 -3.122 -1.565", "H -0.409 -2.225 1.443", "H -1.056 2.470 -0.154", "H -1.240 3.605 -1.221"], "saddle 4": ["F 1.758 2.973 -1.101", "Si 1.340 1.441 -1.249", "F 2.169 0.912 -2.501", "F -0.182 1.454 -1.709", "N 1.603 0.651 0.206", "Si 2.762 0.994 1.483", "F -2.136 -1.771 -1.095", "F -2.964 -3.836 -0.229", "O 0.524 -1.459 -1.373", "O -1.041 0.950 1.631", "O -2.797 0.307 -0.084", "H 1.357 -0.346 0.095", "H 2.189 0.520 2.763", "H 4.049 0.299 1.238", "H 2.973 2.456 1.512", "H -2.622 -2.977 -0.587", "H -1.013 0.332 2.379", "H -0.440 -1.642 -1.302", "H 0.914 -2.264 -1.744", "H -0.163 0.874 1.200", "H -2.094 0.556 0.639", "H -3.659 0.205 0.356", "H -2.526 -0.629 -0.527"], "saddle 5": ["F 0.776 -1.805 0.800", "Si 1.513 -0.298 0.612", "F 2.209 1.218 0.514", "F 2.919 -0.924 1.141", "N 1.042 -0.285 -1.105", "Si 1.025 -1.795 -2.064", "F -0.179 2.651 1.810", "F -1.215 3.039 -0.251", "O 0.353 0.347 1.712", "O -1.368 0.506 -1.045", "O -2.073 -0.645 1.322", "H 1.514 0.471 -1.613", "H 2.170 -2.658 -1.706", "H -0.255 -2.492 -1.825", "H 1.124 -1.379 -3.481", "H -0.761 2.906 0.660", "H -0.241 0.150 -1.088", "H 0.150 1.440 1.779", "H -0.527 -0.131 1.753", "H -1.781 0.062 -0.256", "H -1.361 1.477 -0.835", "H -2.804 -0.251 1.826", "H -2.231 -1.603 1.338"], "saddle 6": ["F -1.015 -1.325 1.683", "Si -1.095 -0.040 0.613", "F -0.811 1.088 -0.575", "F -2.718 0.079 0.599", "N -0.797 -1.343 -0.739", "Si -2.288 -1.956 -1.606", "F 1.764 -0.699 -2.208", "F 3.066 1.969 0.757", "O 1.049 3.149 1.280", "O -0.441 1.004 1.742", "O 1.916 -0.407 0.208", "H -0.311 -2.151 -0.327", "H -2.919 -0.784 -2.237", "H -3.136 -2.595 -0.585", "H -1.801 -2.927 -2.605", "H 2.387 0.425 0.451", "H 2.379 -1.125 0.668", "H 1.906 -0.579 -1.223", "H 0.411 2.399 1.445", "H -0.318 0.639 2.631", "H 2.212 2.523 0.964", "H 0.704 3.634 0.513", "H -0.143 -0.976 -1.449"], "saddle 7": ["F 2.025 -0.521 -0.575", "Si 1.336 -0.666 0.896", "F 2.238 -2.017 1.219", "F -0.002 -1.387 1.496", "N 0.210 0.805 0.398", "Si -1.118 1.325 1.511", "F 2.074 0.254 2.010", "F -1.655 0.733 -1.818", "O 0.062 -2.714 -1.092", "O -2.297 -1.585 -1.621", "O 1.965 3.040 -0.071", "H -0.233 0.620 -0.519", "H -2.253 0.403 1.331", "H -0.590 1.289 2.889", "H -1.485 2.704 1.125", "H 2.746 2.954 0.499", "H 0.838 1.618 0.213", "H 0.044 -3.524 -0.558", "H 0.598 -2.941 -1.868", "H -2.667 -1.947 -2.442", "H -1.448 -2.082 -1.456", "H 1.562 3.880 0.199", "H -1.952 -0.242 -1.768"], "saddle 8": ["F 1.458 -2.604 1.109", "Si 0.685 -1.141 1.353", "F 0.670 -1.265 3.021", "F 2.141 -0.297 1.358", "N 0.640 -0.877 -0.588", "Si -0.460 -1.932 -1.569", "F -2.393 0.889 0.319", "F -0.840 -1.853 1.229", "O 0.782 2.473 0.478", "O -0.198 0.520 1.506", "O -0.803 2.294 -1.613", "H 0.439 0.106 -0.819", "H -1.843 -1.471 -1.365", "H -0.058 -1.733 -2.981", "H -0.247 -3.333 -1.172", "H -1.501 1.763 -1.182", "H -0.485 1.747 -2.349", "H 1.723 2.352 0.269", "H 0.349 1.483 1.050", "H -1.570 0.692 0.813", "H -0.377 0.718 2.442", "H 0.280 2.474 -0.398", "H 1.608 -1.006 -0.910"]}, "notes_on_the_results": {"doubts": ["For saddle 4: the surface is so flat that the vibrations don't confirm it as a saddle.", "The highest point of the climb is held point 1, and no saddle, so the barrier is only a rough one."]}, "run_times": ["search by a learned potential (OrbMol-v2) plus a model of solvation, 4 runs (13 to 23 atoms): 159 to 1,302 s each on 16 vCPUs (AMD EPYC).", "convergence of saddles, with the descents to their ends, by B3LYP-D4 in C-PCM water, in PySCF, 16 runs (23 atoms): 179 to 639 s each on 8 vCPUs (AMD EPYC, Intel Xeon).", "relaxation of the lowest candidates by B3LYP-D4 in C-PCM water, in PySCF, 9 runs (23 atoms): 49 to 600 s each on 8 vCPUs (AMD EPYC, Intel Xeon).", "vibrations by B3LYP-D4 in C-PCM water, in PySCF, 17 runs (23 atoms): 450 to 872 s each on 16 vCPUs (AMD EPYC, Intel Xeon).", "def2-TZVPD single points in PySCF, in four functionals in SMD water, and in ωB97M-V also in C-PCM and a vacuum, 27 runs (2 to 23 atoms): 11 to 968 s each on 4 vCPUs (AMD EPYC, Intel Xeon).", "relaxed scan of a bond by B3LYP-D4 in C-PCM water, in PySCF (23 atoms): 792 s on 8 vCPUs (AMD EPYC).", "search by a learned potential (OrbMol-v2) plus a model of solvation, 4 runs (2 to 10 atoms): 11 to 213 s each on 4 vCPUs (AMD EPYC, Intel Xeon).", "relaxation of the lowest candidates by B3LYP-D4 in C-PCM water, in PySCF, 6 runs (2 to 13 atoms): 12 to 163 s each on 4 vCPUs (AMD EPYC, Intel Xeon).", "vibrations by B3LYP-D4 in C-PCM water, in PySCF, 6 runs (2 to 13 atoms): 7 to 180 s each on 4 vCPUs (AMD EPYC)."]}